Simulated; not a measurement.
{"material": "LaNi₅ on ZnO(000-1)", "family": "contacts to zinc oxide and gallium oxide", "design": {"semiconductor": "ZnO", "face": "(000-1)", "contact": "LaNi5"}, "name": "LaNi₅ on ZnO(000-1)", "semiconductor": "ZnO", "semiconductor_face": "(000-1)", "contact": "LaNi5", "contact_structure": "relaxed from COD 1000025", "contact_space_group": "P6/mmm", "spin": "collinear, started from parallel moments", "terminating_element": null, "segregated_element": null, "method": "Periodic cells of alternating semiconductor and contact, each with two interfaces and its own orientation of the contact, which takes the strain. The learned potential PET-MAD chose each cell's endings and arrangement. Our DFT code then relaxed all but the semiconductor's middle in r²SCAN (PAW, 480 eV). A barrier joins r²SCAN's Fermi level to the bulk's HSE06 band edges through the electrostatic potential in that middle, with spin–orbit coupling in the valence edge. It is the named face's, and the interface energy is the mean of that face's and the opposite one's. The interface energy is against the bulk semiconductor and the strained contact, whose strain energy is r²SCAN's, at the chemical potentials given, which are in the middle of any range that is left free, and against the pure element for any added atoms. What any stress in that crystal adds to their difference is taken out. The comparison with measurements doesn't test that strain energy. The interface energy with no reservoir has each cell at the potentials that favour it least, of those that the two crystals allow. A relaxation has settled once its forces are under 0.12 eV/Å and the next step promises under 0.03 eV, or once they are under 0.35 eV/Å and two steps have gained under 0.03 eV.", "check_against_measurements": {"summary": "This method failed its comparison with measurements on such contacts. Against published electron barriers of 28 contacts on ZnO and β-Ga₂O₃, it was 0.57 eV off (root mean square), and 0.28 eV too low on average. The difference between two contacts was 0.75 eV off, which is worse than the 0.25 eV of predicting none, as it makes barriers vary with the metal far more than measured ones do. Compounds and interface energies are unchecked. That comparison came before the search was made to favour stoichiometric faces, and a rerun of most of its cases was still worse than predicting none. The calculated gaps of ZnO and β-Ga₂O₃ are only 2.50 and 4.19 eV, against a measured 3.35 (as quoted in Allen's thesis, University of Canterbury, 2008) and 4.88 (as quoted by Mock et al., Physical Review B 96, 245205, 2017), so hole barriers are probably too low. So these values are this method's, and aren't known to be a real contact's.", "properties": {}}, "notes": ["on this polar face the barrier is rough, as the potential's slope in the semiconductor's middle is followed in a straight line to the face", "every interface is clean and at 0 K; the search lets the outer 3 to 4 Å of each crystal mix, which for a reactive metal can take up most or all of the contact, as that may be only 11 Å thick", "the search is short and can miss the lowest arrangement, and the barriers have no image lowering or band bending", "the k-mesh is shifted to leave out the zone's centre, so states at a band's very edge aren't sampled; a negative barrier means that the Fermi level lies in the band, and its size is rough", "VASP supplied the band edges' small steps from the k-mesh to the true extrema, and the spin–orbit shift", "in choosing the cells, any more or less O than a stoichiometric face has was priced at whichever end of the semiconductor's range of chemical potentials favours it least", "the search could add or remove outer atoms, so the element that meets the contact needn't be the one that usually ends this face"], "caution": "Some of these results are doubtful; see the notes after them.", "electron_barrier_eV": null, "hole_barrier_eV": null, "hse06_band_gap_eV": 2.5, "interface_energy_J_per_m2": -0.13, "interface_energy_with_no_reservoir_J_per_m2": 0.32, "values_are": "means over the cells", "cells_without_a_result": 0, "barrier_standard_error_eV": null, "barrier_standard_error_is": null, "chemical_potentials_against_the_elements_eV": {"Zn": -1.64, "O": -1.64, "La": -0.71, "Ni": -0.14}, "cells": [{"contact_face": "(0001)", "contact_strains_percent": [-0.2, -0.2], "area_angstrom2": 63.6, "formula": "La14Ni45O64Zn64", "electron_barrier_eV": null, "hole_barrier_eV": null, "interface_energy_J_per_m2": -0.13, "rough_electron_barrier_at_the_opposite_face_eV": null, "depth_of_the_deepest_atom_whose_bonding_differs_from_the_bulks_angstrom": 5.2, "k_mesh": [4, 4, 1], "largest_force_eV_per_angstrom": 0.077, "relaxation_settled": true, "thickest_mixed_layer_angstrom": 2.1, "contact_atoms": 59, "contact_atoms_over_3.6_angstrom_from_the_semiconductors": 35, "structure_from_the_learned_potential": {"lattice_angstrom": [[6.478, 5.61, 0.0], [-8.097, 2.805, 0.0], [-4.394, 0.165, 38.372]], "species": ["Ni", "Ni", "Ni", "Ni", "Ni", "Ni", "Ni", "Ni", "Ni", "La", "La", "La", "Ni", "Ni", "Ni", "Ni", "O", "La", "Zn", "Zn", "Zn", "Zn", "O", "O", "La", "O", "O", "O", "O", "O", "Zn", "Zn", "Zn", "Zn", "Zn", "O", "Zn", "O", "O", "O", "O", "Zn", "O", "Zn", "Zn", "Zn", "Zn", "Zn", "Zn", "Zn", "Zn", "Zn", "Zn", "O", "O", "O", "O", "O", "O", "O", "Zn", "Zn", "Zn", "Zn", "Zn", "Zn", "Zn", "O", "O", "O", "O", "O", "O", "O", "Zn", "Zn", "Zn", "Zn", "Zn", "Zn", "Zn", "O", "O", "O", "O", "O", "O", "O", "Zn", "Zn", "Zn", "Zn", "Zn", "Zn", "Zn", "O", "O", "O", "O", "O", "O", "O", "Zn", "Zn", "Zn", "Zn", "Zn", "Zn", "Zn", "O", "O", "O", "O", "O", "O", "O", "Zn", "Zn", "Zn", "Zn", "Zn", "Zn", "Zn", "O", "O", "O", "O", "O", "O", "O", "Zn", "Zn", "Zn", "Zn", "Zn", "Zn", "Zn", "O", "O", "O", "O", "O", "O", "O", "Ni", "Ni", "Zn", "La", "La", "La", "O", "Ni", "Ni", "Ni", "Ni", "Ni", "Ni", "Ni", "Ni", "Ni", "La", "La", "La", "Ni", "Ni", "Ni", "Ni", "Ni", "Ni", "Ni", "Ni", "Ni", "Ni", "Ni", "Ni", "Ni", "Ni", "Ni", "La", "La", "La", "Ni", "Ni", "Ni", "Ni", "Ni", "Ni"], "cartesian_positions_angstrom": [[-3.102, 1.34, -15.906], [2.596, 4.548, -15.915], [5.057, 5.062, -15.881], [-2.317, 3.744, -15.735], [1.732, 2.228, -15.742], [0.15, 4.096, -15.73], [-4.675, 3.227, -15.696], [-1.374, 6.037, -15.673], [-7.084, 2.704, -15.608], [1.543, 6.182, -14.037], [-1.094, 1.59, -14.095], [4.15, 3.279, -14.049], [-1.164, 4.538, -13.794], [-5.876, 3.806, -13.725], [1.079, 3.219, -13.668], [-3.434, 3.364, -13.556], [3.349, 5.284, -12.742], [-0.826, 7.601, -12.164], [-1.947, 4.066, -11.625], [-4.944, 3.891, -11.519], [2.238, 3.955, -11.702], [0.492, 2.371, -11.385], [-0.851, 0.891, -11.785], [1.079, 6.479, -11.292], [-3.092, 1.119, -10.902], [-1.669, 6.694, -10.025], [-0.484, 3.649, -10.152], [-6.657, 3.672, -10.215], [-3.477, 3.967, -10.146], [3.15, 4.365, -10.0], [-3.464, 5.936, -10.04], [0.034, 5.51, -10.012], [-0.442, 0.331, -9.653], [-0.08, 3.469, -8.201], [-6.337, 3.765, -8.233], [-1.734, 2.831, -7.41], [-3.268, 3.775, -8.158], [0.095, 5.542, -7.836], [-3.349, 5.738, -7.645], [-4.817, 2.737, -7.53], [0.2, 0.007, -7.378], [3.086, 4.163, -7.969], [1.651, 2.829, -7.57], [-1.586, 6.581, -7.874], [1.866, 6.421, -7.595], [-1.928, 0.929, -7.981], [-4.864, 2.841, -5.505], [-3.274, 5.623, -5.567], [-1.648, 2.813, -5.447], [-0.001, 5.576, -5.494], [0.032, 0.029, -5.448], [1.624, 2.805, -5.565], [3.286, 5.574, -5.658], [-6.451, 3.776, -4.897], [3.232, 3.751, -4.924], [-3.26, 3.783, -4.917], [-1.614, 6.516, -4.972], [-1.636, 0.92, -4.918], [0.006, 3.732, -4.941], [1.629, 6.533, -4.987], [-6.478, 3.74, -2.929], [3.239, 3.74, -2.929], [-3.239, 3.74, -2.929], [-1.619, 6.545, -2.929], [-1.619, 0.935, -2.929], [0.0, 3.74, -2.929], [1.619, 6.545, -2.929], [-4.858, 2.805, -2.296], [-3.239, 5.61, -2.296], [-1.619, 2.805, -2.296], [0.0, 5.61, -2.296], [0.0, 0.0, -2.296], [1.619, 2.805, -2.296], [3.239, 5.61, -2.296], [-4.858, 2.805, -0.316], [-3.239, 5.61, -0.316], [-1.619, 2.805, -0.316], [0.0, 5.61, -0.316], [0.0, 0.0, -0.316], [1.619, 2.805, -0.316], [3.239, 5.61, -0.316], [-6.478, 3.74, 0.316], [3.239, 3.74, 0.316], [-3.239, 3.74, 0.316], [-1.619, 6.545, 0.316], [-1.619, 0.935, 0.316], [0.0, 3.74, 0.316], [1.619, 6.545, 0.316], [-6.478, 3.74, 2.296], [3.239, 3.74, 2.296], [-3.239, 3.74, 2.296], [-1.619, 6.545, 2.296], [-1.619, 0.935, 2.296], [0.0, 3.74, 2.296], [1.619, 6.545, 2.296], [-4.858, 2.805, 2.929], [-3.239, 5.61, 2.929], [-1.619, 2.805, 2.929], [0.0, 5.61, 2.929], [0.0, 0.0, 2.929], [1.619, 2.805, 2.929], [3.239, 5.61, 2.929], [-4.868, 2.795, 4.895], [-3.237, 5.615, 4.892], [-1.606, 2.786, 4.893], [-0.005, 5.598, 4.896], [-0.018, -0.007, 4.887], [1.619, 2.814, 4.897], [3.245, 5.613, 4.894], [-6.496, 3.737, 5.519], [3.243, 3.746, 5.549], [-3.232, 3.734, 5.503], [-1.617, 6.546, 5.56], [-1.618, 0.928, 5.592], [-0.004, 3.734, 5.569], [1.618, 6.533, 5.544], [-3.21, 3.731, 7.441], [-6.544, 3.727, 7.459], [1.622, 6.505, 7.498], [3.25, 3.763, 7.505], [-1.598, 6.559, 7.513], [-1.62, 0.913, 7.557], [-0.014, 3.725, 7.534], [-4.87, 2.819, 8.027], [-3.225, 5.594, 8.123], [1.637, 2.784, 8.123], [-0.004, 5.6, 8.186], [-1.642, 2.795, 8.202], [3.232, 5.612, 8.231], [6.475, 5.595, 8.271], [-4.919, 2.895, 9.912], [-3.189, 5.539, 10.04], [1.736, 2.749, 10.05], [0.037, 5.561, 10.141], [-1.683, 2.802, 10.159], [3.184, 5.67, 10.207], [-1.598, 8.347, 10.25], [0.066, 3.651, 10.697], [1.557, 6.676, 10.732], [3.298, 3.741, 10.745], [-3.333, 3.721, 10.856], [-6.477, 3.725, 10.936], [-1.646, 6.456, 10.946], [-1.6, 0.93, 10.938], [-2.678, 3.73, 12.72], [-2.249, 1.151, 12.754], [-0.932, 5.62, 12.734], [-5.142, 2.316, 12.801], [0.198, 2.501, 12.782], [4.258, 3.805, 12.901], [-5.593, 4.802, 13.549], [0.63, 5.261, 14.616], [3.028, 5.758, 14.654], [-2.574, 2.415, 14.697], [-1.009, 7.099, 14.702], [-1.004, 0.503, 14.704], [-1.775, 4.716, 14.718], [-4.159, 4.302, 14.751], [2.203, 3.423, 14.821], [-6.671, 3.776, 14.85], [-0.163, 2.882, 16.711], [-5.043, 1.977, 16.704], [-3.42, 6.629, 16.723], [-2.344, 1.013, 16.67], [-0.68, 5.685, 16.674], [-5.516, 4.769, 16.75], [-7.787, 2.867, 16.687], [1.948, 4.841, 16.648], [-2.868, 3.817, 16.683], [-6.659, 3.841, 18.658], [3.064, 5.705, 18.648], [-1.788, 4.748, 18.644], [-1.004, 0.562, 18.658], [0.654, 5.232, 18.665], [-4.223, 4.29, 18.681], [-2.604, 2.405, 18.648], [-0.99, 7.11, 18.657], [2.261, 3.385, 18.66], [-0.166, 2.917, 20.577], [-5.065, 1.956, 20.569], [-3.383, 6.612, 20.58], [-2.354, 0.986, 20.671], [-0.706, 5.687, 20.577], [-5.581, 4.798, 20.659], [-7.773, 3.005, 20.624], [2.124, 4.768, 20.665], [-2.932, 3.736, 20.612]]}, "structure_relaxed_in_r2scan": {"lattice_angstrom": [[6.478, 5.61, 0.0], [-8.097, 2.805, 0.0], [-4.123, 0.481, 38.867]], "species": ["Ni", "Ni", "Ni", "Ni", "Ni", "Ni", "Ni", "Ni", "Ni", "La", "La", "La", "Ni", "Ni", "Ni", "Ni", "O", "La", "Zn", "Zn", "Zn", "Zn", "O", "O", "La", "O", "O", "O", "O", "O", "Zn", "Zn", "Zn", "Zn", "Zn", "O", "Zn", "O", "O", "O", "O", "Zn", "O", "Zn", "Zn", "Zn", "Zn", "Zn", "Zn", "Zn", "Zn", "Zn", "Zn", "O", "O", "O", "O", "O", "O", "O", "Zn", "Zn", "Zn", "Zn", "Zn", "Zn", "Zn", "O", "O", "O", "O", "O", "O", "O", "Zn", "Zn", "Zn", "Zn", "Zn", "Zn", "Zn", "O", "O", "O", "O", "O", "O", "O", "Zn", "Zn", "Zn", "Zn", "Zn", "Zn", "Zn", "O", "O", "O", "O", "O", "O", "O", "Zn", "Zn", "Zn", "Zn", "Zn", "Zn", "Zn", "O", "O", "O", "O", "O", "O", "O", "Zn", "Zn", "Zn", "Zn", "Zn", "Zn", "Zn", "O", "O", "O", "O", "O", "O", "O", "Zn", "Zn", "Zn", "Zn", "Zn", "Zn", "Zn", "O", "O", "O", "O", "O", "O", "O", "Ni", "Ni", "Zn", "La", "La", "La", "O", "Ni", "Ni", "Ni", "Ni", "Ni", "Ni", "Ni", "Ni", "Ni", "La", "La", "La", "Ni", "Ni", "Ni", "Ni", "Ni", "Ni", "Ni", "Ni", "Ni", "Ni", "Ni", "Ni", "Ni", "Ni", "Ni", "La", "La", "La", "Ni", "Ni", "Ni", "Ni", "Ni", "Ni"], "cartesian_positions_angstrom": [[-3.42, 1.03, -16.333], [2.258, 4.302, -16.247], [4.746, 4.827, -16.389], [-2.581, 3.416, -16.153], [1.421, 1.921, -16.289], [-0.124, 3.835, -16.113], [-5.008, 2.862, -16.21], [-1.68, 5.725, -16.148], [-7.431, 2.403, -16.105], [1.04, 6.121, -14.086], [-1.466, 1.344, -14.33], [4.081, 3.498, -14.242], [-1.497, 4.263, -14.155], [-6.246, 3.5, -14.32], [1.333, 3.007, -14.286], [-3.874, 3.348, -14.173], [3.316, 5.604, -13.179], [-0.968, 8.313, -11.257], [-2.756, 3.994, -12.115], [-5.212, 4.468, -12.399], [1.805, 3.106, -10.631], [-0.064, 3.229, -12.492], [-1.048, 1.465, -11.93], [0.724, 6.553, -11.716], [-3.484, 0.843, -11.053], [-1.806, 6.444, -10.1], [0.098, 3.822, -9.984], [-6.172, 4.023, -10.049], [-2.964, 3.141, -10.26], [3.184, 4.316, -9.92], [-3.591, 5.961, -10.82], [-0.66, 5.223, -11.187], [-1.163, 2.321, -10.035], [0.119, 3.811, -7.982], [-6.296, 3.785, -8.111], [-1.55, 2.926, -7.442], [-3.166, 3.726, -8.328], [0.118, 5.705, -7.476], [-3.262, 5.641, -7.607], [-4.709, 2.73, -7.531], [0.184, -0.015, -7.458], [3.284, 4.119, -7.935], [1.764, 2.864, -7.472], [-1.556, 6.533, -8.139], [1.964, 6.399, -7.508], [-1.372, 0.925, -8.19], [-4.797, 2.843, -5.522], [-3.202, 5.585, -5.613], [-1.592, 2.81, -5.506], [0.011, 5.612, -5.474], [0.061, -0.004, -5.499], [1.676, 2.813, -5.504], [3.33, 5.561, -5.608], [-6.42, 3.744, -4.901], [3.31, 3.737, -4.902], [-3.199, 3.76, -4.895], [-1.61, 6.533, -4.911], [-1.589, 0.917, -4.924], [0.05, 3.74, -4.897], [1.688, 6.543, -4.942], [-6.478, 3.74, -2.929], [3.239, 3.74, -2.929], [-3.239, 3.74, -2.929], [-1.619, 6.545, -2.929], [-1.619, 0.935, -2.929], [0.0, 3.74, -2.929], [1.619, 6.545, -2.929], [-4.858, 2.805, -2.296], [-3.239, 5.61, -2.296], [-1.619, 2.805, -2.296], [0.0, 5.61, -2.296], [0.0, 0.0, -2.296], [1.619, 2.805, -2.296], [3.239, 5.61, -2.296], [-4.858, 2.805, -0.316], [-3.239, 5.61, -0.316], [-1.619, 2.805, -0.316], [0.0, 5.61, -0.316], [0.0, 0.0, -0.316], [1.619, 2.805, -0.316], [3.239, 5.61, -0.316], [-6.478, 3.74, 0.316], [3.239, 3.74, 0.316], [-3.239, 3.74, 0.316], [-1.619, 6.545, 0.316], [-1.619, 0.935, 0.316], [0.0, 3.74, 0.316], [1.619, 6.545, 0.316], [-6.478, 3.74, 2.296], [3.239, 3.74, 2.296], [-3.239, 3.74, 2.296], [-1.619, 6.545, 2.296], [-1.619, 0.935, 2.296], [0.0, 3.74, 2.296], [1.619, 6.545, 2.296], [-4.858, 2.805, 2.929], [-3.239, 5.61, 2.929], [-1.619, 2.805, 2.929], [0.0, 5.61, 2.929], [0.0, 0.0, 2.929], [1.619, 2.805, 2.929], [3.239, 5.61, 2.929], [-4.862, 2.793, 4.902], [-3.228, 5.614, 4.899], [-1.599, 2.784, 4.9], [0.001, 5.595, 4.902], [-0.01, -0.01, 4.893], [1.626, 2.809, 4.904], [3.249, 5.608, 4.9], [-6.489, 3.734, 5.52], [3.249, 3.74, 5.548], [-3.226, 3.732, 5.497], [-1.608, 6.544, 5.56], [-1.613, 0.923, 5.581], [0.003, 3.731, 5.568], [1.623, 6.529, 5.54], [-3.198, 3.732, 7.443], [-6.533, 3.724, 7.473], [1.631, 6.504, 7.503], [3.264, 3.754, 7.514], [-1.582, 6.559, 7.526], [-1.605, 0.906, 7.554], [0.005, 3.723, 7.543], [-4.856, 2.815, 8.025], [-3.208, 5.591, 8.125], [1.652, 2.78, 8.127], [0.011, 5.595, 8.194], [-1.627, 2.788, 8.187], [3.243, 5.609, 8.218], [6.481, 5.593, 8.277], [-4.881, 2.881, 9.919], [-3.159, 5.55, 10.053], [1.744, 2.73, 10.066], [0.054, 5.556, 10.162], [-1.663, 2.792, 10.144], [3.199, 5.665, 10.198], [-1.599, 8.357, 10.275], [0.076, 3.639, 10.692], [1.583, 6.666, 10.736], [3.315, 3.742, 10.729], [-3.29, 3.722, 10.819], [-6.452, 3.703, 10.894], [-1.614, 6.459, 10.94], [-1.612, 0.937, 10.946], [-2.713, 3.744, 12.72], [-2.276, 1.13, 12.778], [-1.008, 5.639, 12.764], [-5.203, 2.308, 12.806], [0.149, 2.576, 12.822], [4.17, 3.812, 12.916], [-5.656, 4.812, 13.532], [0.576, 5.272, 14.668], [2.973, 5.765, 14.706], [-2.626, 2.425, 14.713], [-1.05, 7.107, 14.755], [-1.044, 0.522, 14.747], [-1.822, 4.726, 14.762], [-4.204, 4.294, 14.772], [2.153, 3.435, 14.867], [-6.73, 3.784, 14.88], [-0.219, 2.896, 16.8], [-5.072, 1.977, 16.757], [-3.472, 6.645, 16.797], [-2.376, 1.034, 16.703], [-0.751, 5.695, 16.718], [-5.571, 4.76, 16.776], [-7.815, 2.882, 16.729], [1.892, 4.831, 16.7], [-2.915, 3.834, 16.715], [-6.694, 3.848, 18.72], [3.014, 5.717, 18.681], [-1.84, 4.757, 18.695], [-1.038, 0.571, 18.71], [0.594, 5.241, 18.729], [-4.265, 4.3, 18.724], [-2.648, 2.43, 18.707], [-1.035, 7.119, 18.705], [2.207, 3.379, 18.711], [-0.211, 2.915, 20.746], [-5.098, 1.971, 20.652], [-3.442, 6.634, 20.719], [-2.413, 0.974, 20.679], [-0.827, 5.685, 20.639], [-5.584, 4.786, 20.723], [-7.791, 2.996, 20.678], [2.065, 4.77, 20.679], [-2.954, 3.824, 20.672]]}}], "notes_on_the_results": {"why_null": "Values of electron_barrier_eV, hole_barrier_eV, barrier_standard_error_eV, barrier_standard_error_is and rough_electron_barrier_at_the_opposite_face_eV that aren't known to be sound are left out.", "notes": ["in its cell the two crystals have mixed, so the interface isn't abrupt: the barrier there is that of the mixed layer found, and not of the contact's own crystal and face, and the interface energy includes the heat of that reaction, as far as this thin cell and short search let it go", "the search could add or remove atoms at the chemical potentials given, as if from a reservoir, and the interface energy includes what that gained; had the two crystals been their only source, with pure elements left over, the same cells would give 0.32 J/m², or less if those elements reacted in turn", "the learned potential has no spin; in r²SCAN the moments were started parallel, and some may have turned over; no other start was tried, though another order may lie lower, and the real crystal may be antiferromagnetic or nonmagnetic"]}, "run_times": ["structure search with the learned potential PET-MAD (187 atoms): 949 s on 16 vCPUs (AMD EPYC).", "r²SCAN relaxation in our DFT code (187 atoms): 2,871 s on 16 vCPUs (Intel Xeon).", "r²SCAN single point in our DFT code (187 atoms): 3,807 s on 60 vCPUs (Intel Xeon).", "r²SCAN relaxation of the bulk contact, strained and unstrained, in our DFT code (6 atoms): 376 s on 4 vCPUs (Intel Xeon)."]}